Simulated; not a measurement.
{"formula": "Ca2AlRuO6", "space_group": "P4/mmm", "property": "electric field gradients and quadrupole couplings", "method": {"name": "r²SCAN", "program": "dft", "known_error": "In our tests on 74 crystals, none a known magnet or with a U, 83 quadrupole couplings lay typically 10% from the measured ones, but small ones can be far off, and in four salts with nearly degenerate d orbitals Fe's Mössbauer splittings were mostly 1.6 to 3 times too large."}, "notes": ["The gradients are for atoms at rest. Vzz is the tensor's principal value of largest size. A coupling is the size of eQVzz/h, for the isotope's tabulated quadrupole moment Q (Stone, IAEA, INDC(NDS)-0833, 2021). A site's number counts its element's sites in the structure's order.", "The gradients are those of the magnetic state, whose order, uneven filling of the orbitals or slight distortion can give a site a gradient or an asymmetry that the structure's symmetry forbids. Where it makes a site's atoms differ, the largest is given. An NQR line leaves out the hyperfine field of that order, which would split it.", "The remaining notes are on the crystal's structure and ground state.", "r²SCAN can choose the wrong magnetic order, or give one to a crystal that really has none."], "caution": "Some of these results are doubtful; see the notes after them.", "values": {"sites": {"Ca": {"Vzz_1e21_V_per_m2": -1.46, "asymmetry": 0.92, "isotope": "43Ca", "quadrupole_coupling_size_MHz": 1.44, "highest_NQR_line_MHz": 0.28}, "Al": {"Vzz_1e21_V_per_m2": -1.23, "asymmetry": 0.0, "Vzz_axis": "along c (towards a neighbouring O)", "isotope": "27Al", "quadrupole_coupling_size_MHz": 4.36, "highest_NQR_line_MHz": 1.31}, "Ru": {"Vzz_1e21_V_per_m2": 6.35, "asymmetry": 0.0, "isotope": "101Ru", "quadrupole_coupling_size_MHz": 70.7, "highest_NQR_line_MHz": 21.2}, "O1": {"Vzz_1e21_V_per_m2": 2.46, "asymmetry": 0.0, "isotope": "17O", "quadrupole_coupling_size_MHz": 1.52, "highest_NQR_line_MHz": 0.456}, "O2": {"Vzz_1e21_V_per_m2": 9.74, "asymmetry": 0.0, "isotope": "17O", "quadrupole_coupling_size_MHz": 6.03, "highest_NQR_line_MHz": 1.81}, "O3": {"Vzz_1e21_V_per_m2": 6.47, "asymmetry": 0.02, "isotope": "17O", "quadrupole_coupling_size_MHz": 4.01, "highest_NQR_line_MHz": 1.2}}}, "structure": {"cell": {"a": 5.359, "c": 3.788}, "sites": [["Ca", "2e", 0, 0.5, 0.5], ["Al", "1a", 0, 0, 0], ["Ru", "1c", 0.5, 0.5, 0], ["O", "1b", 0, 0, 0.5], ["O", "1d", 0.5, 0.5, 0.5], ["O", "4j", 0.2479, 0.2479, 0]], "relaxed_in": "r²SCAN", "starting_structure": "a calculated one from the Alexandria database"}, "ground_state": {"method": "r²SCAN", "program": "dft", "energy_above_hull_meV_per_atom": 60, "magnetic_order": "antiferromagnetic"}, "notes_on_the_results": {"notes": ["By Löwdin's projections, Al's p orbital along the axis of Vzz holds 0.47 electrons, and the two across it 0.46 each on average. These counts move charge from anions to cations, so they compare only between sites with like neighbours, and to about 0.03 electron. In our tests an imbalance of under 0.2 electron followed the gradient poorly.", "Where the asymmetry is near 1, Vzz's sign and axis say little.", "The remaining notes are on the crystal's structure and ground state.", "Without a U, the gap in r²SCAN of a compound with moments on an open d shell can be several times too narrow.", "The ground state leaves out spin–orbit coupling, which is strong on Ru, and can change or remove the moments, and with them the order and any gap."]}, "run_times": {"this_property": ["r²SCAN single point with electric field gradients (20 atoms, 192 k-points, spin-polarised): 20 s on 16 vCPUs (Intel Xeon).", "r²SCAN single point (20 atoms, 192 k-points, spin-polarised): 21 s on 16 vCPUs (Intel Xeon).", "Together these used 11 vCPU-minutes."]}}